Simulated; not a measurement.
{"formula": "La3Mg3AuTl2", "space_group": "P-62m", "property": "optical response and colour of a metal", "method": {"name": "r²SCAN", "program": "dft", "known_error": "In our tests on 21 metals, its reflectance near 633 nm missed the measured one by 4 percentage points in the median, but by 19 to 28 in copper, TiN and AuAl₂, and in an earlier test by 38 in VN."}, "notes": ["The spectrum is that of independent particles, without local fields or spin–orbit coupling. The free electrons' damping isn't calculated, but taken as 0.1 eV. The transitions between bands are smeared by 0.1 eV, and their lifetimes, which would smooth peaks and dips, are left out.", "A reflectance is a flat surface's at normal incidence, and the colour is that of its mirror reflection in daylight. They and ε are means over polarisations. The film is free-standing and has that mean ε, and the sunlight is AM1.5G. The sphere is far smaller than the wavelength, and a value for a range is a mean over photon energy.", "r²SCAN misplaces the f levels of La, so the transitions from or to them are unreliable.", "The lowest plasmon is taken as the first energy at which ε₁ rises through zero with an ε₂ under 2, or under 5 if that zero is sharp. The strongest peak of energy loss can lie far higher. Over 8 eV ε₁ often grazes zero, so the plasmon can be many eV wide, and another zero could have counted. Its energy hasn't been tested against measurement."], "values": {"unscreened_plasma_energy_of_free_electrons_eV": 2.44, "least_unscreened_plasma_energy_over_polarisations_eV": 1.81, "polarisation_of_plasmon_and_onset": "along c", "lowest_plasmon_eV": 11.1, "interband_onset_eV": null, "reflectance_percent": {"450 nm": 54, "550 nm": 57, "633 nm": 60, "650 nm": 59}, "permittivity_at_633_nm": {"ε1": -5.5, "ε2": 22}, "interband_ε2": {"0.5 eV": 48, "0.75 eV": 42, "1 eV": 32, "1.25 eV": 26, "1.5 eV": 24, "2 eV": 21, "3 eV": 8.0, "5 eV": 7.6}, "plasmonic_quality_−ε1/ε2_at_633_nm": 0.25, "colour_CIELAB": {"L*": 81, "a*": 0, "b*": 4, "C*": 4}, "sunlight_absorbed_by_an_opaque_piece_percent": 43, "daylight_through_a_10_nm_film_percent": 26, "width_of_hyperbolic_range_eV": 0.0, "absorption_of_a_small_sphere_in_water_um2_per_um3": {"400 to 700 nm": 21, "700 to 1350 nm": 5.6}, "mean_interband_ε2_from_800_to_2500_nm": 33}, "structure": {"cell": {"a": 7.804, "c": 4.715}, "sites": [["La", "3f", 0.407, 0, 0], ["Mg", "3g", 0.7698, 0, 0.5], ["Au", "1a", 0, 0, 0], ["Tl", "2d", "1/3", "2/3", 0.5]], "relaxed_in": "r²SCAN", "starting_structure": "a calculated one from the Open Quantum Materials Database"}, "ground_state": {"method": "r²SCAN", "program": "dft", "energy_above_hull_meV_per_atom": 5, "magnetic_order": "none"}, "notes_on_the_results": {"notes": ["The free electrons' plasma energy is 2.44 eV (1.8 across c and 3.4 along c). The plasmon is given for light polarised along c, where the crystal conducts best. That polarisation's ε₁ first rises through zero at 1.20 eV, but with an ε₂ of 17 that is too damped to count as a plasmon. The lowest zero that is sharp, or has little loss, is the plasmon at 11.10 eV.", "Up to 8 eV, the mean ε₂ of the transitions between bands has a local peak of 9.2 at 4.4 eV. For light polarised along c, the ε₂ of the transitions between bands is already over 1 at 0.3 eV, the lowest energy that is looked at, so no onset is given. A clear window, in which it stays under 1 just above the plasmon, is looked for only where the plasmon lies under 5 eV.", "At 633 nm, by axis, ε is −8.7 + 25i across c and 0.95 + 17i along c. Depending on the polarisation, it reflects 64% across c and 50% along c, a contrast of 14 points.", "Between 0.5 and 5 eV, a small sphere of it in water absorbs with its most prominent peak at 3.47 eV, where its cross-section for each volume is 51 μm² per μm³ and ε is −2.7 + 5.9i for the polarisation that absorbs most. By 5 eV that cross-section has risen further, to 70. The sphere's plasmon needs ε₁ near −3.5 and a small ε₂.", "From 0.3 eV, the lowest energy that is looked at, to 1.19 eV, ε₁ is negative for one polarisation and positive for another, and that is the widest of several such stretches. But to count as hyperbolic it has to be larger in size than ε₂ in both, and no such range is 0.05 eV wide. Within that stretch it comes nearest at 0.68 eV, where ε is 14 + 45i across c and −17 + 48i along c."]}, "run_times": {"this_property": ["r²SCAN single point with independent-particle optics (9 atoms, 324 k-points, 160 bands, k·p interpolation between the k-points): 73 s on 4 vCPUs (Intel Xeon)."]}}